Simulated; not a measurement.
{"series": "BHBr2* → BBr2* + H*, on the clean faces of conductors", "what_changes": "the face", "about": "These values are gathered from the members' own records, and the series may have further members that aren't given here. A pair of members is compared in the methods that have both. The methods disagree on it if two put it in opposite orders, each by more than any stated margin, and it's otherwise too close to tell if one is within that margin. Signs are counted likewise. A percentage is null where the mean size is within the margin. Agreement between methods doesn't show that they're right.", "quantities": [{"quantity": "the barrier, as the rise from the reactants to the highest of them, the top and the products, in eV", "methods_and_checks": ["Plane-wave PAW DFT. rev-vdW-DF2 made the structures and vibrations, from starts that learned potentials proposed, and r²SCAN+rVV10, optB88-vdW and RPBE are single points on those structures. optB88-vdW is close kin to rev-vdW-DF2, so their agreement shows little, and RPBE has no dispersion, so it binds large fragments too weakly. A star marks what is adsorbed. Each fragment is alone in its cell on a clean face, where a film that grows is crowded and rough. Energies are electronic, with no zero-point energy unless they say so. Against 15 barriers of small molecules on Ru, Rh, Ir and NiAl, derived from measurements (three are those of functionals that match molecular beams, one of them RPBE), the mean absolute error was 0.41 eV (46% of the mean size) in rev-vdW-DF2, 0.50 (55%) in r²SCAN+rVV10, 0.35 (39%) in optB88-vdW and 0.16 (18%) in RPBE. On average rev-vdW-DF2 put the 7 from the gas 0.56 eV (77%) too low, the 5 splittings on the surface 0.29 eV (31%) too low and the 3 recombinations 0.28 eV (22%) too high. In rev-vdW-DF2, 29 differences between them of over 0.2 eV (0.87 on average) were 58% off, and 86% had the right sign. So rev-vdW-DF2 missed our pass mark (0.2 eV and 25%, with differences under 50% off and 85% right in sign). RPBE met it. Trends between faces are barely tested. No measured case had a halogen, a precursor or a large ligand, or was on Mo or a silicide."], "members": [{"member": "Mo(110)", "note": "On the lowest proposed path DFT couldn't converge this step's saddle, so the barrier is only an estimate, which may be too high or too low. Further bonds part past its top.", "rev-vdW-DF2": 0.52, "r²SCAN+rVV10": 0.53, "optB88-vdW": 0.55, "RPBE": 0.53}, {"member": "Mo(111)", "note": "On the lowest proposed path DFT couldn't converge this step's saddle, so the barrier is only an estimate, which may be too high or too low. Further bonds part past its top.", "rev-vdW-DF2": 0.7, "r²SCAN+rVV10": 0.72, "optB88-vdW": 0.77, "RPBE": 0.71}, {"member": "Mo(321)", "rev-vdW-DF2": 0.54, "r²SCAN+rVV10": 0.53, "optB88-vdW": 0.58, "RPBE": 0.54}, {"member": "W(110)", "rev-vdW-DF2": 0.5, "r²SCAN+rVV10": 0.5, "optB88-vdW": 0.52, "RPBE": 0.49}], "agreement": {"margin": 0.05, "all methods but RPBE": {"on_each_member's_sign": {"agree": 4, "disagree": 0}, "on_each_pair's_order": {"agree": 3, "disagree": 0, "too_close_to_tell": 3}}, "all methods": {"on_each_member's_sign": {"agree": 4, "disagree": 0}, "on_each_pair's_order": {"agree": 3, "disagree": 0, "too_close_to_tell": 3}}, "r²SCAN+rVV10 against rev-vdW-DF2": {"on_each_member's_sign": {"agree": 4, "disagree": 0}, "on_each_pair's_order": {"agree": 3, "disagree": 0, "too_close_to_tell": 3}, "mean_difference": 0.005, "mean_absolute_difference_as_percent_of_the_mean_size": 1.8, "mean_absolute_difference_in_changes_between_members_as_percent_of_their_mean_size": 16.1}, "optB88-vdW against rev-vdW-DF2": {"on_each_member's_sign": {"agree": 4, "disagree": 0}, "on_each_pair's_order": {"agree": 3, "disagree": 0, "too_close_to_tell": 3}, "mean_difference": 0.04, "mean_absolute_difference_as_percent_of_the_mean_size": 7.1, "mean_absolute_difference_in_changes_between_members_as_percent_of_their_mean_size": 25.8}, "RPBE against rev-vdW-DF2": {"on_each_member's_sign": {"agree": 4, "disagree": 0}, "on_each_pair's_order": {"agree": 3, "disagree": 0, "too_close_to_tell": 3}, "mean_difference": 0.0025, "mean_absolute_difference_as_percent_of_the_mean_size": 1.3, "mean_absolute_difference_in_changes_between_members_as_percent_of_their_mean_size": 11.3}}}, {"quantity": "the reaction's energy, in eV", "methods_and_checks": ["Plane-wave PAW DFT. rev-vdW-DF2 made the structures and vibrations, from starts that learned potentials proposed, and r²SCAN+rVV10, optB88-vdW and RPBE are single points on those structures. optB88-vdW is close kin to rev-vdW-DF2, so their agreement shows little, and RPBE has no dispersion, so it binds large fragments too weakly. A star marks what is adsorbed. Each fragment is alone in its cell on a clean face, where a film that grows is crowded and rough. Energies are electronic, with no zero-point energy unless they say so. Against 9 binding energies of H, O and small molecules on Ru, Rh and Ir, derived from measurements, the mean absolute error was 0.33 eV (29% of the mean size) in rev-vdW-DF2, 0.49 (43%) in r²SCAN+rVV10, 0.33 (29%) in optB88-vdW and 0.29 (25%) in RPBE. In rev-vdW-DF2, all of them were too strong. RPBE's error is mostly that of NH₃ and two alkanes, which it binds too weakly or not at all. In rev-vdW-DF2, 7 differences between them of over 0.2 eV (0.61 on average) were 25% off, and 100% had the right sign. So rev-vdW-DF2 missed our pass mark (0.2 eV and 25%, with differences under 50% off and 85% right in sign). Trends between faces are barely tested. No measured case had a halogen, a precursor or a large ligand, or was on Mo or a compound."], "members": [{"member": "Mo(111)", "rev-vdW-DF2": 0.41, "r²SCAN+rVV10": 0.41, "optB88-vdW": 0.43, "RPBE": 0.37}, {"member": "Mo(321)", "rev-vdW-DF2": 0.12, "r²SCAN+rVV10": 0.09, "optB88-vdW": 0.13, "RPBE": 0.1}, {"member": "W(110)", "rev-vdW-DF2": -0.07, "r²SCAN+rVV10": -0.17, "optB88-vdW": -0.02, "RPBE": -0.04}], "agreement": {"margin": 0.05, "all methods but RPBE": {"on_each_member's_sign": {"agree": 2, "disagree": 0, "too_close_to_tell": 1}, "on_each_pair's_order": {"agree": 3, "disagree": 0}}, "all methods": {"on_each_member's_sign": {"agree": 2, "disagree": 0, "too_close_to_tell": 1}, "on_each_pair's_order": {"agree": 3, "disagree": 0}}, "r²SCAN+rVV10 against rev-vdW-DF2": {"on_each_member's_sign": {"agree": 3, "disagree": 0}, "on_each_pair's_order": {"agree": 3, "disagree": 0}, "mean_difference": -0.0433, "mean_absolute_difference_as_percent_of_the_mean_size": 21.7, "mean_absolute_difference_in_changes_between_members_as_percent_of_their_mean_size": 20.8}, "optB88-vdW against rev-vdW-DF2": {"on_each_member's_sign": {"agree": 2, "disagree": 0, "too_close_to_tell": 1}, "on_each_pair's_order": {"agree": 3, "disagree": 0}, "mean_difference": 0.0267, "mean_absolute_difference_as_percent_of_the_mean_size": 13.3, "mean_absolute_difference_in_changes_between_members_as_percent_of_their_mean_size": 8.3}, "RPBE against rev-vdW-DF2": {"on_each_member's_sign": {"agree": 2, "disagree": 0, "too_close_to_tell": 1}, "on_each_pair's_order": {"agree": 3, "disagree": 0}, "mean_difference": -0.01, "mean_absolute_difference_as_percent_of_the_mean_size": 15.0, "mean_absolute_difference_in_changes_between_members_as_percent_of_their_mean_size": 14.6}}}]}